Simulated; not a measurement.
{"formula": "SmNbO4", "space_group": "I4_1/a", "property": "the electronic and static permittivities, Born charges and optical vibrations at Γ", "method": {"name": "the dielectric response, starting from the crystal as relaxed in RPBE", "program": "our DFT code", "run_in": "RPBE", "as_run": ["Our DFT code calculated the response to a field and the vibrations at Γ by perturbation theory in RPBE, for the relaxed crystal."], "by_quantity": ["birefringence: RPBE, of the electrons alone, at long wavelengths; in size", "refractive index: RPBE, of the electrons alone, at long wavelengths"], "in_general": "Perturbation theory gives the electronic permittivity and, except in most magnets, the Born charges. Where it can't take the ground state's functional, another stands in. Harmonic vibrations give the ions' part. Against measurements, r²SCAN's electronic permittivity was typically 5% off (HSE06's 2%), at worst 31% high or 66% low, and the top frequency 3%. Across 120 crystals, r²SCAN's static permittivity was typically 4% off below 20, and 21% above. Our DFT code gives the electrons' response and force constants. A repeat uses VASP. Our own scripts take slopes where runs give only forces or Berry phases, impose symmetry and sum rules, find the modes, and apply Gonze and Lee's formulas.", "caveats": ["Our PAW files hold the 4f electrons of Sm in the core, as those of a trivalent ion, so its 4f moments and levels are left out unless a method treats that shell by name."]}, "notes": ["Our DFT code calculated the response to a field and the vibrations at Γ by perturbation theory in RPBE, for the relaxed crystal."], "values": {"electronic_permittivity": 4.55, "static_permittivity": 17.5, "refractive_index": 2.132, "birefringence": 0.075, "lowest_optical_vibration_at_Γ_in_cm⁻¹": 105, "highest_vibration_at_Γ_without_the_longitudinal_shift_in_cm⁻¹": 776, "highest_vibration_at_Γ_with_the_longitudinal_shift_in_cm⁻¹": 790}, "structure": {"origin_choice": 2, "cell": {"a": 5.361, "c": 11.545}, "sites": [["Sm", "4a", 0, 0.25, 0.125], ["Nb", "4b", 0, 0.25, 0.625], ["O", "16f", 0.1629, 0.0011, 0.2898]], "relaxed_in": "RPBE", "starting_structure": "a calculated one from the Materials Project"}, "notes_on_the_results": {"notes": ["Electronic permittivity ε∞, with the ions held: 4.65 in the plane of a and b and 4.33 along c, with a mean of 4.55. Well below the gap and above the vibrations, the mean gives a refractive index of 2.132, and the birefringence is 0.075, with the lower index for a field along c.", "Born charges in e, as means over directions: Sm +4.48, Nb +4.98, O −2.36 (principal values −3.93, −1.81 and −1.35).", "Static permittivity, with the ions free and the cell held: 19.3 in the plane of a and b and 13.9 along c, with a mean of 17.5. Of the 13.0 that the ions add to the mean, 4.64 comes from the vibration at 144 cm⁻¹ (kinetic energy 83% O and 13% Sm), 2.35 from that at 165 cm⁻¹ (38% Sm, 33% Nb and 29% O) and 1.78 from that at 206 cm⁻¹ (89% O). The lowest vibration that adds 0.1 or more is at 135 cm⁻¹ (46% Nb, 43% Sm and 11% O), and adds 0.57. The polar vibrations' mean frequency, weighted by what each adds and taken over inverse squares, is 180 cm⁻¹.", "Optical vibrations at Γ, without the longitudinal shift, run from 105 to 776 cm⁻¹, and number 33. The lowest one's kinetic energy is 61% Nb, 20% O and 19% Sm, and the highest one's 100% O. With the field that a long polar wave brings, the highest frequency in any direction is 790 cm⁻¹, and that vibration's kinetic energy is 79% O and 20% Nb."]}, "run_times": {"this_calculation": ["Our DFT code, RPBE DFPT Γ-point phonons, permittivity and Born charges with their ground state (12 atoms, 60 k-points, 72-point k-mesh for the field's response in a reduced basis): 95 s on 16 vCPUs (AMD EPYC)."]}}